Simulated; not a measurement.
{"formula": "La5Ag4Zn", "space_group": "P4/mmm", "property": "surface energy and work function", "of": {"face": "(1 0 0)", "terminations": ["5 La, with Ag4Zn at 1.90 Å beneath it as cut", "Ag4Zn, with 5 La at 1.90 Å beneath it as cut"]}, "method": {"name": "r²SCAN on a slab", "program": "dft", "known_error": "In our r²SCAN tests, work functions were 0.2 eV too low on average and up to 0.7 (37 faces of 16 crystals), and five elements' mean surface energies within 21% of measurement; compounds' are untested."}, "notes": ["The surface stress is rough: in our test on one face of a metal, it went from 0.8 to 1.9 N/m with the mesh and the thickness.", "The cut breaks 22.1 La–Ag (3.30 to 3.32 Å), 6.9 La–La (3.80 Å), 5.5 Ag–Ag (3.80 Å) and 5.5 La–Zn (3.24 Å) bonds per nm², for the two new faces together.", "The slab's two sides differ, so its energy and stress are their means, and any pair of numbers is in the order of the terminations.", "The slab is bare and stoichiometric. A learned potential (PET-OMat) chose its cut and starting positions, from which r²SCAN relaxed it, with its middle held. A reconstruction may have been missed, and no other thickness was tried."], "structure": {"cell": {"a": 3.797, "c": 19.07}, "sites": [["La", "1a", 0, 0, 0], ["La", "2g", 0, 0, 0.2016], ["La", "2g", 0, 0, 0.4051], ["Ag", "2h", 0.5, 0.5, 0.1005], ["Ag", "2h", 0.5, 0.5, 0.3026], ["Zn", "1d", 0.5, 0.5, 0.5]], "relaxed_in": "r²SCAN", "starting_structure": "a calculated one from the Alexandria database", "slab": {"atoms": 30, "thickness_A": 11.4, "surface_cell": {"a": 3.8, "b": 19.07, "gamma": 90.0}}}, "values": {"mean_surface_energy_J_per_m2": 1.05, "work_function_eV": [2.96, 4.03], "mean_tensile_surface_stress_averaged_over_directions_N_per_m": 0.6, "outer_atoms_move_out_from_slab_middle_A": [{"La": {"least": -0.23, "greatest": -0.09}}, {"Ag": -0.14, "Zn": -0.09}]}, "ground_state": {"method": "r²SCAN", "program": "dft", "energy_above_hull_meV_per_atom": 5, "magnetic_order": "none"}, "notes_on_the_results": {"notes": ["Another cut of this face gives 1.06 J/m², as the mean of its two sides."]}, "run_times": {"this_property": ["The learned potential PET-OMat, first guess at the structure, which DFT may not use (10 atoms): 7 s on 4 vCPUs (AMD EPYC).", "The learned potential PET-OMat, screening and relaxations of candidate slabs, 3 runs (at most 112 atoms): from 23 s (1 face) to 2.9 min (15 faces) on 16 vCPUs, summing to 3.8 min.", "r²SCAN relaxation in a fixed cell, 5 runs (cell with vacuum): from 15 s (10 atoms, 100 k-points, 4 steps) to 1.8 min (40 atoms, 20 k-points, 4 steps) on 16 vCPUs (Intel Xeon), summing to 5.2 min.", "r²SCAN single point, 6 runs: from 19 s (10 atoms, 900 k-points) to 2.5 min (10 atoms, 1,125 k-points) on 16 vCPUs (Intel Xeon), summing to 7.0 min.", "r²SCAN single point, 2 runs (10 atoms, 225 k-points, cell with vacuum): 47 to 51 s each on 4 vCPUs (Intel Xeon).", "Together these used 4.4 vCPU-hours.", "These runs were for 5 cuts of its faces together."]}}